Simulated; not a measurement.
{"formula": "Sr3CaRh8", "space_group": "R3m", "property": "band gap", "method": {"name": "HSE06, without phonons or spin–orbit coupling", "program": "dft", "known_error": "In our tests HSE06 closed several narrow gaps, of up to 0.3 eV, and an optical one of 0.75 eV. A zero can also be false where the real crystal has a lower symmetry."}, "caution": "The crystal's structure or ground state is in some doubt; see the notes after the results.", "structure": {"cell": {"a": 5.409, "c": 26.453}, "sites": [["Sr", "3a", 0, 0, 0], ["Sr", "3a", 0, 0, 0.1255], ["Sr", "3a", 0, 0, 0.5006], ["Ca", "3a", 0, 0, 0.6252], ["Rh", "3a", 0, 0, 0.3126], ["Rh", "3a", 0, 0, 0.8128], ["Rh", "9b", 0.1657, 0.8343, 0.8974], ["Rh", "9b", 0.1679, 0.8321, 0.3948]], "relaxed_in": "r²SCAN", "starting_structure": "a calculated one from the Alexandria database"}, "values": {"band_gap_eV": 0.0}, "ground_state": {"method": "r²SCAN", "program": "dft", "energy_above_hull_meV_per_atom": 10, "band_gap_eV": 0.0, "magnetic_order": "ferromagnetic", "kind_of_order_is_decided_in_this_method": false}, "notes_on_the_results": {"notes": ["Neither spin has a gap at the Fermi level in HSE06.", "The remaining notes are on the crystal's structure and ground state.", "The magnetic order is undecided, since the lowest states are too close to rank with confidence. DFT often gives a metal weak moments that the real one lacks, so this one's may not be real.", "The ground state leaves out spin–orbit coupling, which is strong on Rh, and can change or remove the moments, and with them the order and any gap."]}, "run_times": {"this_property": ["HSE06 single point with band energies (12 atoms, 64 k-points, bands at 7 k-points, spin-polarised): 2.0 min on 16 vCPUs (AMD EPYC).", "HSE06 single point (12 atoms, 64 k-points, spin-polarised): 35 s on 16 vCPUs (AMD EPYC).", "Together these used 41 vCPU-minutes."]}}